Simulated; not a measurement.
{"formula": "SrPt3Ag2", "space_group": "P6/mmm", "property": "optical response and colour of a metal", "method": {"name": "r²SCAN", "program": "dft", "known_error": "In our tests on 21 metals, its reflectance near 633 nm missed the measured one by 4 percentage points in the median, but by 19 to 28 in copper, TiN and AuAl₂, and in an earlier test by 38 in VN."}, "notes": ["The spectrum is that of independent particles, without local fields or spin–orbit coupling. The free electrons' damping isn't calculated, but taken as 0.1 eV. The transitions between bands are smeared by 0.1 eV, and their lifetimes, which would smooth peaks and dips, are left out.", "A reflectance is a flat surface's at normal incidence, and the colour is that of its mirror reflection in daylight. They and ε are means over polarisations. The film is free-standing and has that mean ε, and the sunlight is AM1.5G. The sphere is far smaller than the wavelength, and a value for a range is a mean over photon energy.", "r²SCAN puts the filled d bands of Ag too high, so any transitions from them begin too low, in a true metal by some tenths of an eV.", "The lowest plasmon is taken as the first energy at which ε₁ rises through zero with an ε₂ under 2, or under 5 if that zero is sharp."], "structure": {"cell": {"a": 5.471, "c": 4.516}, "sites": [["Sr", "1a", 0, 0, 0], ["Pt", "3g", 0.5, 0, 0.5], ["Ag", "2c", "1/3", "2/3", 0]], "relaxed_in": "r²SCAN", "starting_structure": "a calculated one from the Open Quantum Materials Database"}, "values": {"unscreened_plasma_energy_of_free_electrons_eV": 4.41, "least_unscreened_plasma_energy_over_polarisations_eV": 4.11, "polarisation_of_plasmon_and_onset": "none, as they are those of the mean ε", "lowest_plasmon_eV": null, "interband_onset_eV": null, "reflectance_percent": {"450 nm": 56, "550 nm": 62, "633 nm": 62, "650 nm": 62}, "permittivity_at_633_nm": {"ε1": -4.0, "ε2": 26}, "interband_ε2": {"0.5 eV": 19, "0.75 eV": 17, "1 eV": 22, "1.25 eV": 33, "1.5 eV": 28, "2 eV": 25, "3 eV": 11, "5 eV": 4.4}, "plasmonic_quality_−ε1/ε2_at_633_nm": 0.15, "colour_CIELAB": {"L*": 83, "a*": 0, "b*": 5, "C*": 5}, "sunlight_absorbed_by_an_opaque_piece_percent": 40, "daylight_through_a_10_nm_film_percent": 22, "width_of_hyperbolic_range_eV": 0.0, "absorption_of_a_small_sphere_in_water_um2_per_um3": {"400 to 700 nm": 18, "700 to 1350 nm": 3.8}, "mean_interband_ε2_from_800_to_2500_nm": 25}, "ground_state": {"method": "r²SCAN", "program": "dft", "energy_above_hull_meV_per_atom": 54, "magnetic_order": "none"}, "notes_on_the_results": {"notes": ["The free electrons' plasma energy is 4.41 eV (4.5 across c and 4.1 along c). The mean ε₁ first rises through zero at 0.85 eV, but with an ε₂ of 18 that is too damped to count as a plasmon. The mean ε has no plasmon up to 24 eV. By axis, the lowest plasmons are: none under 8 eV (a zero at 0.86 eV is too damped) across c and 5.44 eV (a zero at 0.82 eV is too damped) along c.", "Up to 8 eV, the mean ε₂ of the transitions between bands has a local peak of 33 at 1.2 eV. It is already over 1 at 0.3 eV, the lowest energy that is looked at, so no onset is given.", "At 633 nm, by axis, ε is −7.9 + 20i across c and 3.8 + 38i along c.", "The absorption of a small sphere of it in water has no strong, clear peak between 0.5 and 5 eV, but rises to 83 μm² per μm³ by 5 eV. The sphere's plasmon needs ε₁ near −3.5 and a small ε₂.", "From 5.69 eV to 6.89 eV, ε₁ is negative for one polarisation and positive for another, and that is the widest of several such stretches. But to count as hyperbolic it has to be larger in size than ε₂ in both, and no such range is 0.05 eV wide. Within that stretch it comes nearest at 6.64 eV, where ε is 0.66 + 3.6i across c and −0.43 + 2.4i along c."]}, "run_times": {"this_property": ["r²SCAN single point with independent-particle optics (6 atoms, 640 k-points, 107 bands, k·p interpolation between the k-points): 76 s on 4 vCPUs (AMD EPYC)."]}}